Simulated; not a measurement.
{"formula": "Mg2Au3Sn", "space_group": "P4/mmm", "property": "orbital make-up of the electronic states", "method": {"name": "r²SCAN, with Löwdin's projections of the states", "program": "our DFT code", "known_error": "In our tests on 61 crystals, our DFT code and VASP agreed within 0.05 eV on a centre and 1 point on a share nine times in ten, but another choice of orbitals often changes a share by 10 to 60% of itself, and typically moves a centre by 0.1 eV, or by 0.3 for an early metal's d and 0.7 for a metal's p."}, "notes": ["Our DFT code projects the states on free atoms' orbitals, made orthogonal by Löwdin's method, and our own script averages over energy, so counts and shares are approximate.", "A shell's centre is the mean energy of the middle 80% of its filled states, over all its element's atoms, and its marks are the means around their 10% and 90% points. Its count includes its share of the bonds, so a formally empty shell has one too.", "Energies are from the Fermi level, and states are counted down to −12 eV, or −17 for Sn 5s and Sn 5p. A shell may have gaps between its marks, so its centre is a mean and needn't be a level. Weight in a distant band can pull a mark far out, and the centre too.", "Densities of states are of both spins, and are converged to about 5%, except beside narrow peaks and in dips. Those at the Fermi level are averaged over about 0.1 eV, so beside a steep edge they take in its tail.", "These states are calculated without spin–orbit coupling, which would split Au 5d and Sn 5p."], "caution": "Some of these results are doubtful; see the notes after them.", "values": {"filled_shells": {"Au 5d": {"electrons_per_atom": 9.8, "centre_eV": -5.08, "lower_mark_eV": -6.2, "upper_mark_eV": -3.8}, "Sn 5s": {"electrons_per_atom": 1.8, "centre_eV": -6.93, "lower_mark_eV": -10.2, "upper_mark_eV": -1.7}, "Sn 5p": {"electrons_per_atom": 2.9, "centre_eV": -3.8, "lower_mark_eV": -7.7, "upper_mark_eV": -0.7}}, "states_at_the_fermi_level_per_eV_per_atom": 0.24, "mean_states_per_eV_per_atom_in_ranges_from_the_fermi_level": {"−1.5 to 0 eV": 0.27, "−0.3 to 0 eV": 0.24, "0 to 0.3 eV": 0.28, "0 to 1.5 eV": 0.3}, "shares_at_the_fermi_level_percent": {"Sn 5p": 23, "Au 5d": 10, "Sn 5s": 5, "the rest": 62}, "states_at_the_fermi_level_per_eV_per_atom_of_its_element": {"Au 5d": 0.046, "Sn 5s": 0.07, "Sn 5p": 0.33}}, "structure": {"cell": {"a": 3.452, "c": 9.483}, "sites": [["Mg", "2g", 0, 0, 0.1612], ["Au", "1c", 0.5, 0.5, 0], ["Au", "2h", 0.5, 0.5, 0.3085], ["Sn", "1b", 0, 0, 0.5]], "relaxed_in": "r²SCAN", "starting_structure": "a calculated one from the Alexandria database"}, "ground_state": {"method": "r²SCAN", "program": "our DFT code", "energy_above_hull_meV_per_atom": 81, "magnetic_order": "none"}, "notes_on_the_results": {"notes": ["Within 1.5 eV of the Fermi level the density of states, per eV and atom and averaged over about 0.1 eV, is highest (0.35) at +0.70 eV. Within 1.5 eV of the Fermi level it is lowest (0.23) at −0.05 eV.", "The rest of the states lies in shells that aren't named, such as most elements' outer s, or in no orbital, as between the atoms. At the Fermi level it is so large that the named shells are a poor description. Most metals' empty p shells aren't projected on, so their neighbours' counts and shares take in part of that weight."]}, "run_times": {"this_property": ["Our DFT code, r²SCAN single point with density of states (6 atoms, 400 k-points, 2,527-point k-mesh for the density of states): 27 s on 4 vCPUs (AMD EPYC)."]}}